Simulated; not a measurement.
{"formula": "HfZrRh", "space_group": "P4/mmm", "property": "plasma frequency and Fermi velocity", "method": {"name": "r²SCAN", "program": "The DFT code and BoltzTraP2 26.3.1", "known_error": "In our tests on 28 metals, its plasma frequencies missed the measured ones by 13% in the median and were mostly too high, most of all in the magnets Fe and FeSn, at 1.7 and 2.6 times the measured."}, "notes": ["BoltzTraP2 interpolated the bands from 180 irreducible k-points. The sums over the Fermi surface are at 300 K, without spin–orbit coupling. The plasma frequency is Drude's, unscreened. All electrons are taken to have one mean free path λ, which isn't calculated. Correlations that make electrons heavier are left out."], "caution": "The crystal's structure or ground state is in some doubt; see the notes after the results.", "structure": {"cell": {"a": 3.275, "c": 10.584}, "sites": [["Hf", "2g", 0, 0, 0.3469], ["Zr", "2h", 0.5, 0.5, 0.1565], ["Rh", "1a", 0, 0, 0], ["Rh", "1d", 0.5, 0.5, 0.5]], "relaxed_in": "r²SCAN", "starting_structure": "a calculated one from the Open Quantum Materials Database"}, "values": {"plasma_frequency_eV": 3.98, "rms_fermi_velocity_1e5_m_per_s": 4.06, "resistivity_times_mean_free_path_1e-16_ohm_m2": 13.6, "lowest_plasma_frequency_eV": 3.5, "highest_plasma_frequency_eV": 4.2, "resistivity_times_mean_free_path_along_best_axis_1e-16_ohm_m2": 12.3, "resistivity_times_mean_free_path_along_worst_axis_1e-16_ohm_m2": 17.2}, "ground_state": {"method": "r²SCAN", "program": "dft", "energy_above_hull_meV_per_atom": 15, "magnetic_order": "none"}, "notes_on_the_results": {"notes": ["The plasma frequency is 4.20 eV in the ab plane and 3.50 along c, with a root mean square of 3.98. On their own k-mesh, these sums have 0.70 states per eV and atom at the Fermi level.", "The resistivity times λ is 12.3 × 10⁻¹⁶ Ω m² in the ab plane and 17.2 along c, with a harmonic mean of 13.6.", "The remaining notes are on the crystal's structure and ground state.", "Another structure of this formula, one built by analogy with a form of HfZrIr, in space group Pnma, lies 10 meV per atom below the crystal."]}, "run_times": {"this_property": ["r²SCAN single point with band energies, 2 runs (6 atoms, 392 k-points): 16 s (bands at 72 k-points) and 38 s (bands at 180 k-points) on 4 vCPUs (Intel Xeon).", "r²SCAN single point with band energies (6 atoms, 392 k-points, bands at 320 k-points): 12 s on 16 vCPUs (Intel Xeon).", "BoltzTraP2, band interpolation and Boltzmann transport, 2 runs (6 atoms): 4 s (7 bands, 72 irreducible k-points) and 4 s (6 bands, 180 irreducible k-points) on 4 vCPUs (AMD EPYC).", "Together these used 7.3 vCPU-minutes."]}}